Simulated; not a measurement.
{"formula": "Zr10CrSb4As", "space_group": "I422", "property": "relaxed structure and formation energy", "method": {"name": "r²SCAN", "program": "dft", "known_error": "On magnetic metals in our tests, it missed measured formation enthalpies by 0.08 eV per atom and volumes by 2% on average. Its competing phases and elements may have used any of our builds. Put on one zero, their energies agreed within 0.13 meV per atom in nine of ten, but about one magnetic run in fifty ended in another state."}, "notes": ["A learned potential took the relaxation's first steps, and DFT finished it. No distortion of lower symmetry was looked for, except any that an order of spins or orbitals brings, so the crystal may be unstable against one.", "The values with spin–orbit coupling rest on a further run, with no atom moved and the spins started along c. All the others leave it out.", "The hull is built from a list of measured and predicted phases of these elements, in the same method. Most of those were relaxed by a learned potential and then loosely by DFT, which in a few left the potential's cell as it was.", "In our tests the cohesive energies of 22 transition metals missed by 0.4 eV per atom on average, and a compound carries its elements' errors in proportion.", "The states at the Fermi level are averaged over about 0.1 eV.", "A label such as Zr1 counts that element's sites, in the structure's order.", "Our list of phases has no other structure of this formula, so none was compared.", "r²SCAN puts the magnetic metals Cr, Fe and Co too low in energy beside many of their compounds, so one that has been made can seem unstable, most of all where that element is among its competing phases. In our tests, the formation energies of CoSb, Co₂P, Zr₂Co, HfCo₂, FeGe, FeSi and Cr₃Si lay about 0.1 to 0.2 eV per atom above measured ones, but those of Pt's alloys with Cr or Fe (CrPt₃, FePt, FePt₃ and Fe₃Pt) lay about as far below.", "r²SCAN can give a metal moments that are too large, or that the real one lacks, and can choose the wrong order."], "values": {"formation_energy_eV_per_atom": -0.728, "energy_above_hull_meV_per_atom": 31, "cohesive_energy_eV_per_atom": 5.32, "band_gap_eV": 0.0, "states_at_fermi_level_per_eV_per_atom": 0.71, "unenhanced_sommerfeld_coefficient_mJ_per_K2_per_mol_of_atoms": 1.67, "density_g_per_cm3": 7.43, "volume_Å3_per_atom": 21.32, "magnetic_order": "antiferromagnetic", "kind_of_order_is_decided_in_this_method": true, "net_moment_μB_per_formula_unit": 0.0, "formation_energy_with_spin_orbit_eV_per_atom": -0.728, "band_gap_with_spin_orbit_eV": 0.0, "states_at_fermi_level_with_spin_orbit_per_eV_per_atom": 0.71, "dimensions_of_bonding": 3, "is_polar": false, "nearest_neighbours_Å": {"Cr–As": 2.76, "Zr–Zr": 2.76, "Zr–Cr": 2.84, "Zr–Sb": 2.92}, "neighbours": {"Zr1": "10 Zr (2 at 2.76, 4 at 3.59 and 4 at 3.60 Å) and 4 Sb at 2.92 Å", "Zr2": "1 Cr at 2.84 Å, 1 As at 2.86 Å, 4 Sb at 2.95 to 3.26 Å and 9 Zr at 3.20 to 3.60 Å", "Cr": "2 As at 2.76 Å and 8 Zr at 2.84 Å", "Sb": "10 Zr at 2.92 to 3.26 Å", "As": "2 Cr at 2.76 Å and 8 Zr at 2.86 Å"}, "shortest_distances_of_other_pairs_Å": {"Sb–Sb": 3.88}, "lowest_mixture_of_other_formulas": [{"formula": "Zr2Sb", "space_group": "I4/mmm", "share_of_atoms": 0.688, "formation_energy_eV_per_atom": -0.745, "structure_is_from": "the Materials Project"}, {"formula": "Zr5SbAs2", "space_group": "I4/mcm", "share_of_atoms": 0.167, "formation_energy_eV_per_atom": -1.062, "structure_is_by_analogy": true}, {"formula": "Zr3As", "space_group": "P4_2/n", "share_of_atoms": 0.083, "formation_energy_eV_per_atom": -0.834, "structure_is_from": "the Materials Project"}, {"formula": "Cr", "share_of_atoms": 0.062}], "energy_above_that_mixture_meV_per_atom": 31}, "structure": {"cell": {"a": 11.122, "c": 5.515}, "sites": [["Zr", "4c", 0, 0.5, 0], ["Zr", "16k", 0.0757, 0.2113, 0.7532], ["Cr", "2a", 0, 0, 0], ["Sb", "8j", 0.3367, 0.8367, 0.25], ["As", "2b", 0, 0, 0.5]], "relaxed_in": "r²SCAN", "before_relaxation": {"source": "a calculated one, made by putting other elements into a structure from the Materials Project or the Crystallography Open Database and relaxing it with the learned potential PET-OMat", "space_group": "I422", "cell": {"a": 11.107, "c": 5.52}, "sites": [["Zr", "4c", 0, 0.5, 0], ["Zr", "16k", 0.0735, 0.2069, 0.7554], ["Cr", "2a", 0, 0, 0], ["Sb", "8j", 0.3363, 0.8363, 0.25], ["As", "2b", 0, 0, 0.5]]}}, "notes_on_the_results": {"notes": ["The formation energy is relative to ω-Zr (lower in r²SCAN than its usual form), antiferromagnetic bcc Cr, rhombohedral Sb and black As (not its usual form)."]}, "run_times": {"relaxation_and_ground_state": ["The learned potential PET-OMat, first guess at the structure, which DFT may not use (16 atoms): 7 s on 4 vCPUs (AMD EPYC).", "r²SCAN single point, 2 runs (16 atoms): 19 s (24 k-points, spin-polarised) and 21 s (160 k-points, light settings) on 4 vCPUs (AMD EPYC).", "r²SCAN single point, 7 runs (spin-polarised): from 16 s (16 atoms, 192 k-points, light settings) to 87 s (32 atoms, 96 k-points, light settings) on 16 vCPUs (AMD EPYC), summing to 6.3 min.", "r²SCAN relaxation, 2 runs (spin-polarised, 5 steps): 46 s (16 atoms, 160 k-points) and 53 s (32 atoms, 72 k-points) on 16 vCPUs (AMD EPYC).", "r²SCAN single point with band energies (32 atoms, 160 k-points, bands at 60 k-points, spin-polarised): 3.4 min on 16 vCPUs (AMD EPYC).", "r²SCAN single point with density of states (32 atoms, 32 k-points, 256-point k-mesh for the density of states, spin-polarised): 65 s on 16 vCPUs (AMD EPYC).", "r²SCAN+SOC single point with density of states (32 atoms, 32 k-points, 256-point k-mesh for the density of states): 3.1 min on 16 vCPUs (AMD EPYC).", "Together these used 4.2 vCPU-hours."]}}